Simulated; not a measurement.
{"step": "CH3CHCH* → CH3CCH* + H*", "face": "Rh(111)", "about": "Part of a network of reactions for the thermal atomic layer deposition of Rh on itself. The slab was cut from the crystal at rev-vdW-DF2's lattice (a = 3.811 Å), and is 6.6 Å thick, with its lowest 50% of atoms held. In rev-vdW-DF2's tests of this slab with Cl, CO and an adatom, a finer k-mesh than the energies' moved an energy of adsorption by up to 0.01 eV (0.6%), a wider cell (where the site was the same) by 0.04 eV (2.1%), and more held layers by 0.06 eV (3.0%), where the percentages are of those energies' mean size. The clean slab has no moment in rev-vdW-DF2, but r²SCAN+rVV10 has a magnetic state that is 3 meV an atom lower, which isn't used.", "method": "Plane-wave PAW DFT in our DFT code. rev-vdW-DF2 made the structures and vibrations, from starts that learned potentials proposed, and r²SCAN+rVV10, optB88-vdW and RPBE are single points on those structures. optB88-vdW is close kin to rev-vdW-DF2, so their agreement shows little, and RPBE has no dispersion, so it binds large fragments too weakly. A star marks what is adsorbed. Each fragment is alone in its cell on a clean face, where a film that grows is crowded and rough. Energies are electronic, with no zero-point energy unless they say so. The slab is Rh64, with its lowest 32 atoms held, in a cell of 1.01 nm² by 25 Å, with a dipole correction. Its k-mesh is 2×2 shifted for structures and 3×3 shifted for energies, which are extrapolated from a Gaussian smearing of 0.2 eV. Each energy had a search for lower electronic states. rev-vdW-DF2's also tested for a magnet, and the other methods have spin only where it found one. Wavenumbers are with the slab held still, so by the reduced mass the stretch of a bond to one of its atoms is too low, by up to about half where that atom is much the lighter. Reactants and products are each at their lowest found, and apart, from runs that aren't among those timed here. Atoms count as bonded within 1.22 times the sum of their covalent radii plus 0.1 Å, and hollows of different stacking aren't told apart.", "search": "The learned potential PET-MAD began 18 scans and 40 guesses with the bonds half made, and refined the lowest, which it also tried at 24 other places. Another learned potential climbed from 32 copies of the lowest tops. DFT tried 2 of the lowest paths, and a lower one may exist. Moves between sites and conformers are taken to be faster than the step. One calculator jumped between all these structures, which is the likely cause of any warning on its trajectory's energy.", "known_errors": ["Against 15 barriers of small molecules on Ru, Rh, Ir and NiAl, derived from measurements (three are those of functionals that match molecular beams, one of them RPBE), the mean absolute error was 0.41 eV (46% of the mean size) in rev-vdW-DF2, 0.50 (55%) in r²SCAN+rVV10, 0.35 (39%) in optB88-vdW and 0.16 (18%) in RPBE. On average rev-vdW-DF2 put the 7 from the gas 0.56 eV (77%) too low, the 5 splittings on the surface 0.29 eV (31%) too low and the 3 recombinations 0.28 eV (22%) too high. In rev-vdW-DF2, 29 differences between them of over 0.2 eV (0.87 on average) were 58% off, and 86% had the right sign. So rev-vdW-DF2 missed our pass mark (0.2 eV and 25%, with differences under 50% off and 85% right in sign). RPBE met it. Trends between faces are barely tested. No measured case had a halogen, a precursor or a large ligand, or was on Mo or a silicide.", "A random 162 steps were searched again on PET-MAD alone, about three times as hard and from another seed. In rev-vdW-DF2 its top was over 0.1 eV lower (about 14% of a typical barrier) in 24, and that much higher in 11. Only 10 of the lower ones were converged saddles that lead to the products, and those were at most 0.5 eV lower.", "As a test of the program alone, VASP made r²SCAN+rVV10 single points on the same structures for 1099 steps of smaller fragments without spin. Its barriers differed from our DFT code's by a mean 0.004 eV (0.6% of their mean size), and by at most 0.03."], "outcome": "The top is a saddle that was converged on DFT's forces, with a negative curvature along its mode. DFT relaxations from its two sides gave the structures before and after it. Those could stop at 0.05 eV/Å, so either may be a shelf and no true minimum.", "top_above_the_reactants_eV": {"rev-vdW-DF2": 0.23, "r²SCAN+rVV10": 0.22, "optB88-vdW": 0.28, "RPBE": 0.31, "range": "0.09 eV, 35% of their mean size (0.06 eV without RPBE)"}, "reaction_energy_eV": {"rev-vdW-DF2": -0.45, "r²SCAN+rVV10": -0.5, "optB88-vdW": -0.41, "RPBE": -0.37, "range": "0.13 eV, 30% of their mean size (0.09 eV without RPBE)", "signs": "agree"}, "rates": {"about": "By transition-state theory, at kT/h over the highest in free energy of the top and the two sides, with no tunnelling, diffusion or count of equivalent paths. Where two fragments meet, a constant is per site, and is to be multiplied by both coverages. The adsorbate's atoms vibrate harmonically on a rigid slab, with imaginary modes and those under 50 cm⁻¹ raised to that, which understates the entropy of what is loosely bound.", "°C": [200, 300, 400], "forward": {"rev-vdW-DF2_zero_point_change_to_the_top_eV": -0.1, "rev-vdW-DF2_prefactor_over_the_top_at_300_°C_per_s": "4.9e+12", "log10_rate_constant_per_s": {"rev-vdW-DF2": [11.3, 11.6, 11.8], "r²SCAN+rVV10": [11.3, 11.6, 11.8], "optB88-vdW": [10.7, 11.1, 11.4], "RPBE": [10.5, 10.9, 11.2], "range": [0.8, 0.7, 0.6], "range_without_RPBE": [0.6, 0.5, 0.4]}}, "backward": {"rev-vdW-DF2_zero_point_change_to_the_top_eV": 0.01, "rev-vdW-DF2_prefactor_over_the_top_at_300_°C_per_s": "6.2e+12", "log10_rate_constant_per_s": {"rev-vdW-DF2": [5.4, 6.7, 7.7], "r²SCAN+rVV10": [5.0, 6.4, 7.4], "optB88-vdW": [5.4, 6.7, 7.6], "RPBE": [5.5, 6.8, 7.7], "range": [0.5, 0.4, 0.3], "range_without_RPBE": [0.4, 0.3, 0.3]}}}, "in_rev-vdW-DF2": {"apart": {"CH3CHCH*": "C to 3 Rh; H to 1 Rh; C to 1 Rh", "CH3CCH*": "C to 2 Rh (×2)", "H*": "H to 3 Rh"}, "along_the_path": {"before": {"eV_against_the_top_on_the_structures_mesh": -0.23, "parting_C3–H4_Å": 1.1, "bonded": "C to 3 Rh; H to 1 Rh; C to 1 Rh"}, "top": {"eV_against_the_top_on_the_structures_mesh": 0.0, "parting_C3–H4_Å": 1.46, "bonded": "C to 2 Rh (×2); H to 1 Rh"}, "after": {"eV_against_the_top_on_the_structures_mesh": -0.73, "parting_C3–H4_Å": 2.86, "bonded": "C to 2 Rh (×2); H to 3 Rh"}}, "at_the_top": {"bonds_to_the_slab_Å": {"C1–Rh(s)": [2.0, 2.14], "C3–Rh(s)": [2.1, 2.19], "H4–Rh(s)": [1.63]}, "own_bonds_Å": {"C1–H2": 1.1, "C1–C3": 1.42, "C3–C5": 1.51, "C5–H6": 1.1, "C5–H7": 1.1, "C5–H8": 1.1}, "bader_charge_e": -0.21, "bader_charges_e": {"C1": -0.22, "H2": 0.06, "C3": -0.18, "H4": 0.02, "C5": 0.04, "H6": 0.02, "H7": 0.02, "H8": 0.03}, "work_function_eV": {"clean": 5.43, "with_it": 4.77}, "d_band_centre_of_the_bonded_atoms_when_clean_eV": -1.77, "largest_move_of_a_slab_atom_Å": 0.13, "wavenumbers_cm-1": "640i 124 155 163 231 289 392 483 582 623 739 913 981 991 1089 1283 1345 1408 1418 1871 2920 2980 2992 3010", "structure_Å": "C1 0.00 0.00 1.65; H2 0.02 -0.76 2.44; C3 -0.71 1.22 1.79; H4 0.15 2.39 1.73; C5 -1.57 1.57 2.98; H6 -2.28 2.38 2.74; H7 -0.94 1.92 3.81; H8 -2.13 0.69 3.31; Rh(s) 1.24 0.00 0.09; Rh(s) -1.49 0.04 0.12; Rh(s) -0.16 2.39 0.13"}}, "run_times": ["a search for a fragment's poses with the learned potential PET-MAD (72 atoms): 446 s on 16 vCPUs (AMD EPYC).", "a search for a step's saddles with the learned potential PET-MAD (72 atoms): 866 s on 16 vCPUs (AMD EPYC).", "rev-vdW-DF2 search for a saddle and its ends in our DFT code, with the learned potential PET-MAD choosing the steps (72 atoms): 899 s on 16 vCPUs (AMD EPYC).", "rev-vdW-DF2 relaxation of a slab in our DFT code (64 atoms): 27 s on 16 vCPUs (AMD EPYC).", "rev-vdW-DF2 single point on a slab in our DFT code, with a search for lower electronic states, 3 runs (64 to 72 atoms): 18 to 454 s each on 16 vCPUs (AMD EPYC).", "r²SCAN+rVV10 single point on a slab in our DFT code, with a search for lower electronic states, 2 runs (64 to 72 atoms): 101 to 209 s each on 16 vCPUs (AMD EPYC).", "optB88-vdW single point on a slab in our DFT code, with a search for lower electronic states, 2 runs (64 to 72 atoms): 40 to 47 s each on 16 vCPUs (AMD EPYC).", "RPBE single point on a slab in our DFT code, with a search for lower electronic states, 2 runs (64 to 72 atoms): 29 to 61 s each on 16 vCPUs (AMD EPYC).", "searches for saddles and their ends with a learned potential, and not DFT (72 atoms): 13 s on one shared H100.", "rev-vdW-DF2 force constants of an adsorbate by finite differences in our DFT code, 2 runs (72 atoms): 411 to 529 s each on 16 vCPUs (AMD EPYC)."]}